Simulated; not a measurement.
{"material": "amorphous Zn₇₈Si₂₂ oxide", "nominal_atomic_percent": {"O": 54.95, "Si": 9.91, "Zn": 35.14}, "how_its_cells_were_made": "The learned potential PET-MAD-S 1.6 cooled 6 melts of about 101 atoms (starting temperature 3600 to 3700 K) at 79 to 82 K/ps, with its pressure corrected to DFT's, to 45% of their starting temperature, and then to 300 K in a few ps. VASP, in r²SCAN+rVV10 without spin, then relaxed each glass's atoms and volume at 0 K. Springs kept the hot anions from pairing. So fast a quench leaves more disorder than a real glass has, and the composition may really crystallise or unmix.", "cell": "Number 5 of 6. One cell's values scatter about the glass's.", "atoms_in_the_cell": {"O": 56, "Si": 10, "Zn": 36}, "structure": {"method": "A learned potential's quench, last relaxed in r²SCAN+rVV10 by our DFT code.", "cubic_cell_side_angstrom": 10.78, "positions_angstrom": {"O": [[0.78, 10.66, 6.13], [6.92, 4.59, 6.78], [0.49, 2.4, 3.88], [7.43, 8.18, 2.45], [4.41, 2.73, 3.08], [8.39, 5.36, 0.72], [4.59, 9.54, 3.21], [0.05, 7.52, 4.86], [1.53, 1.86, 10.02], [3.3, 0.22, 7.94], [4.03, 9.23, 9.66], [2.62, 8.39, 7.51], [1.88, 8.93, 3.15], [3.01, 10.63, 1.4], [10.52, 0.17, 1.1], [4.04, 3.21, 8.15], [1.44, 9.79, 9.38], [8.83, 1.13, 5.72], [8.74, 7.59, 9.58], [8.02, 2.16, 0.56], [4.55, 5.8, 7.12], [1.57, 5.47, 7.39], [5.01, 4.95, 0.79], [5.76, 2.71, 5.34], [3.47, 6.63, 10.06], [10.51, 8.09, 7.55], [7.68, 7.88, 5.44], [2.34, 2.55, 1.63], [5.31, 8.89, 6.12], [6.61, 7.2, 7.72], [10.26, 6.96, 2.19], [2.33, 5.4, 2.77], [4.74, 2.0, 10.52], [8.42, 5.47, 4.32], [5.59, 5.56, 3.91], [6.94, 10.52, 4.39], [6.17, 0.95, 1.97], [0.89, 2.54, 7.05], [6.33, 4.98, 9.15], [9.66, 0.38, 8.76], [0.09, 6.37, 9.63], [9.66, 3.47, 8.94], [9.39, 5.82, 7.45], [3.75, 1.08, 5.16], [9.59, 9.97, 4.03], [7.22, 3.43, 2.76], [7.01, 1.96, 8.35], [3.22, 3.72, 5.09], [7.42, 9.58, 7.62], [8.59, 1.29, 3.03], [5.87, 7.7, 10.6], [10.78, 3.3, 0.98], [2.72, 6.95, 5.09], [7.31, 10.33, 10.6], [2.22, 4.37, 10.48], [3.62, 8.07, 1.31]], "Si": [[8.44, 0.29, 4.37], [2.84, 9.56, 8.59], [1.49, 3.08, 0.38], [3.24, 9.32, 2.34], [4.3, 2.54, 4.66], [6.79, 8.46, 6.65], [9.83, 7.0, 8.52], [6.06, 5.67, 7.67], [7.42, 1.98, 2.09], [4.28, 7.92, 10.59]], "Zn": [[7.18, 8.78, 9.52], [0.04, 4.35, 7.61], [9.25, 6.67, 5.63], [2.3, 1.03, 6.47], [4.71, 3.92, 9.94], [6.46, 1.2, 10.18], [1.92, 5.95, 9.24], [3.09, 4.4, 6.94], [4.12, 1.49, 1.56], [5.5, 4.23, 2.43], [9.08, 0.18, 10.69], [6.44, 9.82, 2.37], [1.26, 6.97, 3.38], [7.92, 3.75, 8.26], [8.14, 0.59, 7.52], [6.97, 4.24, 4.79], [3.98, 7.56, 6.39], [9.14, 3.7, 0.05], [0.06, 1.87, 8.71], [10.7, 1.71, 5.55], [3.72, 5.62, 4.25], [6.64, 5.96, 0.15], [5.63, 2.65, 7.23], [10.6, 1.6, 2.33], [9.26, 8.41, 2.99], [1.27, 7.22, 6.44], [3.36, 1.67, 9.2], [1.42, 10.74, 0.29], [6.81, 7.04, 3.85], [9.75, 6.86, 0.38], [0.08, 9.92, 7.87], [1.88, 3.54, 3.29], [8.9, 5.42, 2.56], [0.65, 9.44, 4.65], [5.05, 10.39, 4.9], [3.15, 5.58, 1.04]]}}, "density": {"method": "The volume that VASP's r²SCAN+rVV10 gave after the learned potential's quench.", "known_error": "It was 4% from the measured density (root mean square) in 45 oxide glasses and dense films.", "g_per_cm3": 4.68}, "thermal_conductivity": {"method": "Calculated by the harmonic theory of Allen and Feldman, in r²SCAN+rVV10 without spin, by our plane-wave PAW DFT code. That relaxed the cell's atoms again at its volume, to 0.003 eV/Å, and found its force constants by perturbation theory, at 500 eV and Γ. They were interpolated to 4×4×4 wavevectors, with the long-ranged forces of the Born charges. A mode's diffusivity sums its couplings to the others by the heat flux, and we gave that sum's delta function a Gaussian's standard deviation of 1 meV, which is four spacings of the lower half of the modes. The modes have Bose–Einstein statistics, and the structure is frozen at every temperature. Anharmonicity, the long free paths of sound waves, any electrons' heat and a film's interfaces are left out.", "known_error": "It usually reads low, and it failed its check on films. For about 55 bulk oxide glasses at room temperature, it gave a median 0.8 of the measured value, and 0.65 to 1.1 for eight in ten. About a quarter of those were measured as diffusivities, which we multiplied by our own heat capacities. For 19 oxide and nitride films the median was 0.8 too, but that range was 0.5 to 1.6, and it predicted the changes between one laboratory's films no better than assuming none. In–Zn and In–Ga–Zn oxides read 0.45 to 0.75, and no oxide of Hf or Zr could be checked. Other temperatures are nearly unchecked, and the cold values can be much lower still, as Si₃N₄'s was at 100 K.", "at_300_k_w_per_m_k": 0.689, "along_x_y_and_z_at_300_k_w_per_m_k": [0.667, 0.657, 0.742], "by_temperature_w_per_m_k": {"100 K": 0.429, "150 K": 0.539, "200 K": 0.609, "250 K": 0.656, "300 K": 0.689, "400 K": 0.73, "500 K": 0.754, "600 K": 0.769}}, "dielectric_response": {"method": "Perturbation theory in r²SCAN+rVV10 by our DFT code, on a shifted 2×2×2 mesh, with the ions' part from the harmonic modes at Γ. One soft mode can dominate that part in a cell.", "known_error": "These weren't themselves checked against measurements. In 356 oxide cells both constants were a median 2% above those of a method in VASP, whose static constant erred by about 25% against measured oxides. That one was 1.6 to 1.8 times too high for five of nine films with much La or Zr, and only 0.4 to 0.6 of the four highest measured constants, those of Nb₂O₅, SrTa₂O₆, LaLuO₃ and a bismuth borate.", "electronic_dielectric_constant": 3.42, "static_dielectric_constant": 10.0, "mean_born_charges_e": {"O": -1.89, "Si": 3.16, "Zn": 2.06}}, "run_times": ["r²SCAN+rVV10 relaxation, perturbation theory with a field and Allen–Feldman sums in our DFT code (102 atoms): 568 s on 16 vCPUs (AMD EPYC)."]}